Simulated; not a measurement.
{"formula": "Rb3AlSb2", "space_group": "Ibam", "property": "electric field gradients and quadrupole couplings", "method": {"name": "r²SCAN+rVV10", "program": "dft", "known_error": "In our tests on 74 crystals, 83 quadrupole couplings of various elements lay typically 10% from the measured ones, and within 25% four times in five, though small ones can be far off."}, "notes": ["The gradients are for atoms at rest. Vzz is the tensor's principal value of largest size. A coupling is the size of eQVzz/h, for the isotope's tabulated quadrupole moment Q (Stone, IAEA, INDC(NDS)-0833, 2021). A site's number counts its element's sites in the structure's order.", "Spin–orbit coupling is left out, which can move the gradients at and beside Sb. In our tests it moved some heavy elements' by next to nothing, and Bi's in Bi₂Se₃ by over half.", "The remaining notes are on the crystal's structure and ground state.", "Without spin–orbit coupling, a narrow gap in r²SCAN+rVV10 of a compound of Sb, Te, Hg or Tl can be too wide as well as too narrow."], "values": {"sites": {"Rb1": {"Vzz_1e21_V_per_m2": -8.01, "asymmetry": 0.23, "isotope": "87Rb", "quadrupole_coupling_size_MHz": 25.9, "highest_NQR_line_MHz": 13.0}, "Rb2": {"Vzz_1e21_V_per_m2": -5.42, "asymmetry": 0.68, "isotope": "87Rb", "quadrupole_coupling_size_MHz": 17.5, "highest_NQR_line_MHz": 9.4}, "Al": {"Vzz_1e21_V_per_m2": 0.157, "asymmetry": 0.0, "isotope": "27Al", "quadrupole_coupling_size_MHz": 0.557, "highest_NQR_line_MHz": 0.167}, "Sb": {"Vzz_1e21_V_per_m2": -17.9, "asymmetry": 0.27, "Vzz_axis": "at 89° to its shortest bond (to Al)", "isotope": "121Sb", "quadrupole_coupling_size_MHz": 234, "highest_NQR_line_MHz": 69.4}}}, "structure": {"cell": {"a": 8.681, "b": 15.373, "c": 7.246}, "sites": [["Rb", "4a", 0, 0, 0.25], ["Rb", "8j", 0.2058, 0.3248, 0], ["Al", "4b", 0.5, 0, 0.25], ["Sb", "8j", 0.1771, 0.5909, 0]], "relaxed_in": "r²SCAN+rVV10", "starting_structure": "a calculated one, made by putting other elements into a structure from the Materials Project or the Crystallography Open Database and relaxing it with the learned potential PET-OMat"}, "ground_state": {"method": "r²SCAN+rVV10", "program": "dft", "energy_above_hull_meV_per_atom": 3, "magnetic_order": "none"}, "notes_on_the_results": {"notes": ["By Löwdin's projections, Sb's p orbital along the axis of Vzz holds 1.65 electrons, and the two across it 1.32 each on average. These counts move charge from anions to cations, so they compare only between sites with like neighbours, and to about 0.03 electron. In our tests such counts followed large changes of a gradient, but not always those of about 10%."]}, "run_times": {"this_property": ["r²SCAN+rVV10 single point with electric field gradients (12 atoms, 75 k-points): 22 s on 4 vCPUs (AMD EPYC).", "r²SCAN+rVV10 single point (12 atoms, 75 k-points): 31 s on 4 vCPUs (AMD EPYC).", "Together these used 3.5 vCPU-minutes."]}}